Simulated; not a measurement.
{"formula": "Sc3Rh3Ga8", "space_group": "Immm", "property": "relaxed structure and formation energy", "method": {"name": "r²SCAN", "program": "dft", "known_error": "On alloys and other crystals with few anions or none in our tests, it missed measured formation enthalpies by 0.05 eV per atom and volumes by 1.5% on average. Its competing phases and elements may have used any of our builds. Put on one zero, their energies agreed within 0.13 meV per atom in nine of ten, but about one magnetic run in fifty ended in another state."}, "notes": ["A learned potential took the relaxation's first steps, and DFT finished it. No distortion of lower symmetry was looked for, except any that an order of spins or orbitals brings, so the crystal may be unstable against one.", "The hull is built from a list of measured and predicted phases of these elements, in the same method. Most of those were relaxed by a learned potential and then loosely by DFT, which in a few left the potential's cell as it was.", "In our tests the cohesive energies of 22 transition metals missed by 0.4 eV per atom on average, and a compound carries its elements' errors in proportion.", "The states at the Fermi level are averaged over about 0.1 eV.", "A label such as Sc1 counts that element's sites, in the structure's order.", "The formation energy is relative to hcp Sc (ferromagnetic in r²SCAN, unlike the real metal; the moments lower that metal by about 40 meV per Sc atom), fcc Rh and α-Ga.", "Our list of phases has no other structure of this formula, so none was compared."], "structure": {"cell": {"a": 4.052, "b": 9.617, "c": 11.99}, "sites": [["Sc", "2a", 0, 0, 0], ["Sc", "4i", 0, 0, 0.3325], ["Rh", "2d", 0.5, 0, 0.5], ["Rh", "4h", 0, 0.2164, 0.5], ["Ga", "8l", 0, 0.2858, 0.1257], ["Ga", "8l", 0, 0.373, 0.3319]], "relaxed_in": "r²SCAN", "before_relaxation": {"source": "a guess, made by putting other elements into a known structure and scaling its cell", "space_group": "Immm", "cell": {"a": 4.13, "b": 9.754, "c": 11.906}, "sites": [["Sc", "2a", 0, 0, 0], ["Sc", "4i", 0, 0, 0.3252], ["Rh", "2d", 0.5, 0, 0.5], ["Rh", "4h", 0, 0.206, 0.5], ["Ga", "8l", 0, 0.2874, 0.127], ["Ga", "8l", 0, 0.3727, 0.3395]]}}, "values": {"formation_energy_eV_per_atom": -0.691, "energy_above_hull_meV_per_atom": 81, "cohesive_energy_eV_per_atom": 4.34, "band_gap_eV": 0.0, "states_at_fermi_level_per_eV_per_atom": 0.49, "unenhanced_sommerfeld_coefficient_mJ_per_K2_per_mol_of_atoms": 1.15, "density_g_per_cm3": 7.12, "volume_Å3_per_atom": 16.69, "magnetic_order": "none", "dimensions_of_bonding": 3, "is_polar": false, "nearest_neighbours_Å": {"Ga–Ga": 2.44, "Rh–Ga": 2.52, "Sc–Rh": 2.85, "Sc–Ga": 2.93}, "neighbours": {"Sc1": "12 Ga (8 at 3.11 and 4 at 3.13 Å) and 4 Rh at 3.40 Å", "Sc2": "4 Rh (2 at 2.85 and 2 at 2.89 Å) and 8 Ga (4 at 2.93 and 4 at 3.08 Å)", "Rh1": "4 Ga at 2.55 Å, 4 Sc at 2.85 Å and 4 Rh at 2.90 Å [distorted cuboctahedron]", "Rh2": "6 Ga at 2.52 Å, 4 Sc (2 at 2.89 and 2 at 3.40 Å) and 2 Rh at 2.90 Å", "Ga1": "3 Rh (2 at 2.52 and 1 at 2.55 Å), 3 Ga (2 at 2.59 and 1 at 2.61 Å) and 3 Sc (2 at 2.93 and 1 at 3.13 Å) [1 more Ga at 3.01 Å]", "Ga2": "4 Ga (1 at 2.44, 2 at 2.59 and 1 at 2.61 Å), 1 Rh at 2.52 Å and 4 Sc (2 at 3.08 and 2 at 3.11 Å)"}, "shortest_distances_of_other_pairs_Å": {"Sc–Sc": 3.99}, "lowest_mixture_of_other_formulas": [{"formula": "Sc2Rh3Ga9", "space_group": "C2/c", "share_of_atoms": 0.576, "formation_energy_eV_per_atom": -0.7, "structure_is_from": "Alexandria"}, {"formula": "Sc3RhGa5", "space_group": "P-62m", "share_of_atoms": 0.312, "formation_energy_eV_per_atom": -0.812, "structure_is_by_analogy": true}, {"formula": "ScRh2Ga", "space_group": "Fm-3m", "share_of_atoms": 0.113, "formation_energy_eV_per_atom": -1.038, "structure_is_from": "the Materials Project"}], "energy_above_that_mixture_meV_per_atom": 81}, "notes_on_the_results": {"notes": ["No lower state came from starting with parallel spins."]}, "run_times": {"relaxation_and_ground_state": ["The learned potential PET-MAD, first guess at the structure, which DFT may not use (14 atoms): 15 s on 4 vCPUs (AMD EPYC).", "r²SCAN single point, 4 runs (14 atoms): from 13 s (135 k-points, light settings) to 26 s (135 k-points, spin-polarised, light settings) on 4 vCPUs (AMD EPYC), summing to 77 s.", "r²SCAN single point (14 atoms, 375 k-points): 12 s on 16 vCPUs (AMD EPYC).", "r²SCAN relaxation (14 atoms, 160 k-points, 6 steps): 12 s on 16 vCPUs (AMD EPYC).", "r²SCAN single point with band energies (14 atoms, 192 k-points, bands at 166 k-points): 19 s on 16 vCPUs (AMD EPYC).", "Together these used 18 vCPU-minutes."]}}